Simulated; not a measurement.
{"series": "Crystals in Fd-3m with 2 Lu and 4 X in the primitive cell: Hall coefficients", "what_changes": "the element X, and at times its site or the structure's type", "about": "These values are gathered from the members' own records, and the series may have further members that aren't given here. A pair of members is compared in the methods that have both. The methods disagree on it if two put it in opposite orders, each by more than any stated margin, and it's otherwise too close to tell if one is within that margin. Signs are counted likewise. A percentage is null where the mean size is within the margin. Agreement between methods doesn't show that they're right.", "quantities": [{"quantity": "the mean weak-field Hall coefficient at 295 K, for equal mean free paths, in 1e-10 m³/C", "methods_and_checks": ["Plane-wave PAW DFT, on perfect crystals at zero pressure, some of which may really be disordered, or stable only at another pressure or temperature. The main method is r²SCAN. Every method takes the main one's 0 K lattice. The transport is semiclassical, and the scattering isn't calculated: all states are assumed to have equal paths. The mean is a third of the Hall tensor's trace, and is negative for electrons. Our Hall coefficients missed their lab check, which was fixed beforehand for equal paths. In 15 nonmagnetic compounds at room temperature, two of them silicides and none an aluminide, the main method's differed from the measured ones by a median 59%, with one sign wrong, and 5 of 14 elements' signs were wrong too. For equal times the compounds' differed by 57%, with no sign wrong. With the phonons' own scattering they differed by 39%, with no sign wrong, in the 14 that gave a value. Most of the measurements are of films or were read off figures, and three doubtful ones were left out. Other studies of three of our worst misses, which we looked for only afterwards, differ from those used by up to tenfold and lie nearer to ours, so these figures may overstate our errors up to twofold."], "members": [{"member": "Al2Lu (Fd-3m)", "note": "In HSE06 the program warned of a possible lower state, with a gap or unpaired spins, though true metals can get that warning too. None was searched for.", "r²SCAN": 2.93, "PBEsol": 2.59, "LAK": 3.09, "HSE06": 3.02, "r²SCAN with spin–orbit coupling": 2.92}, {"member": "LuNi2 (Fd-3m)", "note": "In HSE06 the program warned of a possible lower state, with a gap or unpaired spins, though true metals can get that warning too. None was searched for. In r²SCAN its bands' parts of the mean Hall coefficient for equal paths nearly cancel, so unequal scattering could change even its sign.", "r²SCAN": 1.17, "PBEsol": 1.12, "LAK": 1.79, "HSE06": 0.789, "r²SCAN with spin–orbit coupling": 0.946}, {"member": "LuRh2 (Fd-3m)", "note": "In HSE06 the program warned of a possible lower state, with a gap or unpaired spins, though true metals can get that warning too. None was searched for. In r²SCAN its bands' parts of the mean Hall coefficient for equal paths nearly cancel, so unequal scattering could change even its sign.", "r²SCAN": 1.66, "PBEsol": 1.82, "LAK": 1.51, "HSE06": 1.06, "r²SCAN with spin–orbit coupling": 1.29}, {"member": "LuIr2 (Fd-3m)", "note": "In HSE06 the program warned of a possible lower state, with a gap or unpaired spins, though true metals can get that warning too. None was searched for. The mean Hall coefficient's sign depends on the scattering: r²SCAN's for equal paths is the opposite of that for equal times, and so may be wrong. In r²SCAN its bands' parts of the mean Hall coefficient for equal paths nearly cancel, so unequal scattering could change even its sign.", "r²SCAN": 4.18, "PBEsol": 3.48, "LAK": 3.69, "HSE06": 4.3, "r²SCAN with spin–orbit coupling": 0.292}], "agreement": {"margin": 0.05, "all methods": {"on_each_member's_sign": {"agree": 4, "disagree": 0}, "on_each_pair's_order": {"agree": 2, "disagree": 4}}, "PBEsol against r²SCAN": {"on_each_member's_sign": {"agree": 4, "disagree": 0}, "on_each_pair's_order": {"agree": 6, "disagree": 0}, "mean_difference": -0.232, "mean_absolute_difference_as_percent_of_the_mean_size": 12.6, "mean_absolute_difference_in_changes_between_members_as_percent_of_their_mean_size": 27.9}, "LAK against r²SCAN": {"on_each_member's_sign": {"agree": 4, "disagree": 0}, "on_each_pair's_order": {"agree": 5, "disagree": 1}, "mean_difference": 0.035, "mean_absolute_difference_as_percent_of_the_mean_size": 14.3, "mean_absolute_difference_in_changes_between_members_as_percent_of_their_mean_size": 35.3}, "HSE06 against r²SCAN": {"on_each_member's_sign": {"agree": 4, "disagree": 0}, "on_each_pair's_order": {"agree": 6, "disagree": 0}, "mean_difference": -0.193, "mean_absolute_difference_as_percent_of_the_mean_size": 12.0, "mean_absolute_difference_in_changes_between_members_as_percent_of_their_mean_size": 25.5}, "r²SCAN with spin–orbit coupling against r²SCAN": {"on_each_member's_sign": {"agree": 4, "disagree": 0}, "on_each_pair's_order": {"agree": 3, "disagree": 3}, "mean_difference": -1.12, "mean_absolute_difference_as_percent_of_the_mean_size": 45.2, "mean_absolute_difference_in_changes_between_members_as_percent_of_their_mean_size": 114.4}}}, {"quantity": "the mean weak-field Hall coefficient at 295 K, for equal relaxation times, in 1e-10 m³/C", "methods_and_checks": ["Plane-wave PAW DFT, on perfect crystals at zero pressure, some of which may really be disordered, or stable only at another pressure or temperature. The main method is r²SCAN. Every method takes the main one's 0 K lattice. The transport is semiclassical, and the scattering isn't calculated: all states are assumed to have equal times. The mean is a third of the Hall tensor's trace, and is negative for electrons. Our Hall coefficients missed their lab check, which was fixed beforehand for equal paths. In 15 nonmagnetic compounds at room temperature, two of them silicides and none an aluminide, the main method's differed from the measured ones by a median 59%, with one sign wrong, and 5 of 14 elements' signs were wrong too. For equal times the compounds' differed by 57%, with no sign wrong. With the phonons' own scattering they differed by 39%, with no sign wrong, in the 14 that gave a value. Most of the measurements are of films or were read off figures, and three doubtful ones were left out. Other studies of three of our worst misses, which we looked for only afterwards, differ from those used by up to tenfold and lie nearer to ours, so these figures may overstate our errors up to twofold."], "members": [{"member": "Al2Lu (Fd-3m)", "note": "In HSE06 the program warned of a possible lower state, with a gap or unpaired spins, though true metals can get that warning too. None was searched for.", "r²SCAN": 3.85, "PBEsol": 3.53, "LAK": 3.75, "HSE06": 3.75, "r²SCAN with spin–orbit coupling": 4.15}, {"member": "LuNi2 (Fd-3m)", "note": "In HSE06 the program warned of a possible lower state, with a gap or unpaired spins, though true metals can get that warning too. None was searched for. In r²SCAN its bands' parts of the mean Hall coefficient for equal paths nearly cancel, so unequal scattering could change even its sign.", "r²SCAN": 2.9, "PBEsol": 3.16, "LAK": 2.77, "HSE06": 3.66, "r²SCAN with spin–orbit coupling": 2.93}, {"member": "LuRh2 (Fd-3m)", "note": "In HSE06 the program warned of a possible lower state, with a gap or unpaired spins, though true metals can get that warning too. None was searched for. In r²SCAN its bands' parts of the mean Hall coefficient for equal paths nearly cancel, so unequal scattering could change even its sign.", "r²SCAN": 0.471, "PBEsol": 0.809, "LAK": 0.13, "HSE06": -0.929, "r²SCAN with spin–orbit coupling": -0.011}, {"member": "LuIr2 (Fd-3m)", "note": "In HSE06 the program warned of a possible lower state, with a gap or unpaired spins, though true metals can get that warning too. None was searched for. The mean Hall coefficient's sign depends on the scattering: r²SCAN's for equal paths is the opposite of that for equal times, and so may be wrong. In r²SCAN its bands' parts of the mean Hall coefficient for equal paths nearly cancel, so unequal scattering could change even its sign.", "r²SCAN": -2.17, "PBEsol": -3.64, "LAK": -3.19, "HSE06": -2.75, "r²SCAN with spin–orbit coupling": -10.6}], "agreement": {"margin": 0.05, "all methods": {"on_each_member's_sign": {"agree": 3, "disagree": 1}, "on_each_pair's_order": {"agree": 6, "disagree": 0}}, "PBEsol against r²SCAN": {"on_each_member's_sign": {"agree": 4, "disagree": 0}, "on_each_pair's_order": {"agree": 6, "disagree": 0}, "mean_difference": -0.298, "mean_absolute_difference_as_percent_of_the_mean_size": 25.4, "mean_absolute_difference_in_changes_between_members_as_percent_of_their_mean_size": 29.3}, "LAK against r²SCAN": {"on_each_member's_sign": {"agree": 4, "disagree": 0}, "on_each_pair's_order": {"agree": 6, "disagree": 0}, "mean_difference": -0.398, "mean_absolute_difference_as_percent_of_the_mean_size": 16.9, "mean_absolute_difference_in_changes_between_members_as_percent_of_their_mean_size": 14.5}, "HSE06 against r²SCAN": {"on_each_member's_sign": {"agree": 3, "disagree": 1}, "on_each_pair's_order": {"agree": 6, "disagree": 0}, "mean_difference": -0.33, "mean_absolute_difference_as_percent_of_the_mean_size": 30.2, "mean_absolute_difference_in_changes_between_members_as_percent_of_their_mean_size": 34.0}, "r²SCAN with spin–orbit coupling against r²SCAN": {"on_each_member's_sign": {"agree": 3, "disagree": 0, "too_close_to_tell": 1}, "on_each_pair's_order": {"agree": 6, "disagree": 0}, "mean_difference": -2.15, "mean_absolute_difference_as_percent_of_the_mean_size": 98.4, "mean_absolute_difference_in_changes_between_members_as_percent_of_their_mean_size": 130.3}}}, {"quantity": "the transverse magnetoresistance at 295 K, in 10 T and for a path of 10 nm, in %", "methods_and_checks": ["Plane-wave PAW DFT, on perfect crystals at zero pressure, some of which may really be disordered, or stable only at another pressure or temperature. The main method is r²SCAN. Every method takes the main one's 0 K lattice. The transport is semiclassical, and the scattering isn't calculated: all states are assumed to have equal paths. It's a mean over three axes at right angles, and has no lab check."], "members": [{"member": "Al2Lu (Fd-3m)", "note": "In HSE06 the program warned of a possible lower state, with a gap or unpaired spins, though true metals can get that warning too. None was searched for.", "r²SCAN": 1.4, "PBEsol": 1.4, "LAK": 1.5, "HSE06": 1.4, "r²SCAN with spin–orbit coupling": 1.4}, {"member": "LuNi2 (Fd-3m)", "note": "In HSE06 the program warned of a possible lower state, with a gap or unpaired spins, though true metals can get that warning too. None was searched for.", "r²SCAN": 1.8, "PBEsol": 1.9, "LAK": 1.4, "HSE06": 1.8, "r²SCAN with spin–orbit coupling": 1.7}, {"member": "LuRh2 (Fd-3m)", "note": "In HSE06 the program warned of a possible lower state, with a gap or unpaired spins, though true metals can get that warning too. None was searched for.", "r²SCAN": 2.7, "PBEsol": 2.8, "LAK": 2.6, "HSE06": 2.7, "r²SCAN with spin–orbit coupling": 2.3}, {"member": "LuIr2 (Fd-3m)", "note": "In HSE06 the program warned of a possible lower state, with a gap or unpaired spins, though true metals can get that warning too. None was searched for.", "r²SCAN": 4.7, "PBEsol": 4.8, "LAK": 4.9, "HSE06": 4.8, "r²SCAN with spin–orbit coupling": 2.0}], "agreement": {"margin": 0.01, "all methods": {"on_each_member's_sign": {"agree": 4, "disagree": 0}, "on_each_pair's_order": {"agree": 4, "disagree": 2}}, "PBEsol against r²SCAN": {"on_each_member's_sign": {"agree": 4, "disagree": 0}, "on_each_pair's_order": {"agree": 6, "disagree": 0}, "mean_difference": 0.075, "mean_absolute_difference_as_percent_of_the_mean_size": 2.8, "mean_absolute_difference_in_changes_between_members_as_percent_of_their_mean_size": 2.8}, "LAK against r²SCAN": {"on_each_member's_sign": {"agree": 4, "disagree": 0}, "on_each_pair's_order": {"agree": 5, "disagree": 1}, "mean_difference": -0.05, "mean_absolute_difference_as_percent_of_the_mean_size": 7.5, "mean_absolute_difference_in_changes_between_members_as_percent_of_their_mean_size": 18.5}, "HSE06 against r²SCAN": {"on_each_member's_sign": {"agree": 4, "disagree": 0}, "on_each_pair's_order": {"agree": 6, "disagree": 0}, "mean_difference": 0.025, "mean_absolute_difference_as_percent_of_the_mean_size": 0.9, "mean_absolute_difference_in_changes_between_members_as_percent_of_their_mean_size": 2.8}, "r²SCAN with spin–orbit coupling against r²SCAN": {"on_each_member's_sign": {"agree": 4, "disagree": 0}, "on_each_pair's_order": {"agree": 5, "disagree": 1}, "mean_difference": -0.8, "mean_absolute_difference_as_percent_of_the_mean_size": 30.2, "mean_absolute_difference_in_changes_between_members_as_percent_of_their_mean_size": 77.8}}}]}